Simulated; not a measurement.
{"formula": "Mg2Au4InSn", "space_group": "R-3m", "property": "electric field gradients and quadrupole couplings", "method": {"name": "r²SCAN", "program": "dft", "known_error": "In our tests on 74 crystals, 83 quadrupole couplings of various elements lay typically 10% from the measured ones, and within 25% four times in five, though small ones can be far off."}, "notes": ["Spin–orbit coupling is left out, which can move the gradients at and beside Au, In and Sn. In our tests it moved some heavy elements' by next to nothing, and Bi's in Bi₂Se₃ by over half."], "caution": "Some of these results are doubtful; see the notes after them.", "structure": {"cell": {"a": 4.748, "c": 23.402}, "sites": [["Mg", "6c", 0, 0, 0.2501], ["Au", "6c", 0, 0, 0.1229], ["Au", "6c", 0, 0, 0.3724], ["In", "3a", 0, 0, 0], ["Sn", "3b", 0, 0, 0.5]], "relaxed_in": "r²SCAN", "starting_structure": "a calculated one from the Alexandria database"}, "values": {"sites": null}, "ground_state": {"method": "r²SCAN", "program": "dft", "energy_above_hull_meV_per_atom": 86, "magnetic_order": "none"}, "notes_on_the_results": {"notes": ["The gradients are for atoms at rest. Vzz is the tensor's principal value of largest size, in 10²¹ V/m², and η its asymmetry. C_Q is the size of eQVzz/h, for ¹⁹⁷Au, which has spin 3/2 and Q = +547 mb (Stone, IAEA, INDC(NDS)-0833, 2021). A site's number counts its element's sites in the structure's order. None is given as a value, since a gradient at Au didn't settle.", "The gradient at Au1 didn't settle, since its Vzz of about −0.58 changes by 0.15 on a coarser mesh of k-points.", "At Au2, Vzz = +2.31 along c (along its bonds to Mg and Sn) and η = 0, so ¹⁹⁷Au has C_Q = 30.6 MHz and its NQR line at 15.3 MHz. A coarser mesh of k-points changes it by 12%.", "By Löwdin's projections, Au2's d orbitals hold 9.75 electrons, and dxy + dx²−y² − (dxz + dyz)/2 − dz² is 0.00, with z along the axis of Vzz. These counts move charge from anions to cations, so they compare only between sites with like neighbours, and to about 0.03 electron. A positive imbalance makes Vzz more positive, but uneven p orbitals, which aren't counted, often outweigh it.", "Vzz at other sites: Mg +0.05, In +0.49, Sn +1.10. Vzz at In is unsure, since it changes much with the k-points.", "At another element's site that isn't called unsure, a coarser mesh of k-points may change the gradient by up to a quarter, or by 0.04 × 10²¹ V/m² where it is small."]}, "run_times": {"this_property": ["r²SCAN single point with electric field gradients, 2 runs (8 atoms, 800 eV cutoff): 22 s (1,323 k-points) and 34 s (2,916 k-points) on 16 vCPUs (AMD EPYC).", "r²SCAN single point (8 atoms, 784 k-points): 28 s on 4 vCPUs (AMD EPYC).", "Together these used 17 vCPU-minutes."]}}